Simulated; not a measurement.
{"formula": "La3FeBi", "space_group": "P6_3/mmc", "property": "orbital make-up of the electronic states", "method": {"name": "r²SCAN+rVV10, with Löwdin's projections of the states", "program": "our DFT code", "known_error": "In our tests on 61 crystals, our DFT code and VASP agreed within 0.05 eV on a centre and 1 point on a share nine times in ten, but another choice of orbitals often changes a share by 10 to 60% of itself, and typically moves a centre by 0.1 eV, or by 0.3 for an early metal's d and 0.7 for a metal's p."}, "notes": ["Our DFT code projects the states on free atoms' orbitals, made orthogonal by Löwdin's method, and our own script averages over energy, so counts and shares are approximate.", "A shell's centre is the mean energy of the middle 80% of its filled states, over all its element's atoms, and its marks are the means around their 10% and 90% points. Its count includes its share of the bonds, so a formally empty shell has one too.", "Energies are from the Fermi level, and states are counted down to −12 eV, or −17 for La 5d, Bi 6s and Bi 6p. A shell may have gaps between its marks, so its centre is a mean and needn't be a level. Weight in a distant band can pull a mark far out, and the centre too.", "Densities of states are of both spins, and are converged to about 5%, except beside narrow peaks and in dips. Those at the Fermi level are averaged over about 0.1 eV, so beside a steep edge they take in its tail.", "The rest of the states lies in shells that aren't named, such as most elements' outer s, or in no orbital, as between the atoms. Most metals' empty p shells aren't projected on, so their neighbours' counts and shares take in part of that weight.", "The d shell of La is wide enough to take in part of the neighbours' states, so its weight in the filled states and at the Fermi level can be too high.", "The f shell of La is empty in the free atom, so its count is mixed in from other states, and its weight in the filled states and at the Fermi level depends much on the projection.", "These states are calculated without spin–orbit coupling, which would split Bi 6p.", "The remaining notes are on the crystal's structure and ground state.", "r²SCAN puts the magnetic metals Cr, Fe and Co too low in energy beside many of their compounds, so one that has been made can seem unstable, most of all where that element is among its competing phases."], "caution": "The crystal's structure or ground state is in some doubt; see the notes after the results.", "values": {"filled_shells": {"La 5d": {"electrons_per_atom": 2.3, "centre_eV": -1.83, "lower_mark_eV": -4.0, "upper_mark_eV": -0.3}, "La 4f": {"electrons_per_atom": 0.2, "centre_eV": -1.32, "lower_mark_eV": -2.5, "upper_mark_eV": -0.2}, "Fe 3d": {"electrons_per_atom": 6.9, "centre_eV": -1.51, "lower_mark_eV": -2.4, "upper_mark_eV": -0.9}, "Bi 6s": {"electrons_per_atom": 1.6, "centre_eV": -10.86, "lower_mark_eV": -11.0, "upper_mark_eV": -10.4}, "Bi 6p": {"electrons_per_atom": 3.6, "centre_eV": -2.52, "lower_mark_eV": -3.3, "upper_mark_eV": -1.2}}, "states_at_the_fermi_level_per_eV_per_atom": 0.69, "mean_states_per_eV_per_atom_in_ranges_from_the_fermi_level": {"−1.5 to 0 eV": 1.03, "−0.3 to 0 eV": 0.74, "0 to 0.3 eV": 0.68, "0 to 1.5 eV": 1.04}, "shares_at_the_fermi_level_percent": {"La 5d": 67, "La 4f": 8, "Bi 6p": 7, "Fe 3d": 6, "Bi 6s": 1, "the rest": 12}, "states_at_the_fermi_level_per_eV_per_atom_of_its_element": {"La 5d": 0.77, "La 4f": 0.086, "Fe 3d": 0.21, "Bi 6s": 0.032, "Bi 6p": 0.23}}, "structure": {"cell": {"a": 7.438, "c": 5.942}, "sites": [["La", "6h", 0.8263, 0.6526, 0.25], ["Fe", "2a", 0, 0, 0], ["Bi", "2c", "1/3", "2/3", 0.25]], "relaxed_in": "r²SCAN+rVV10", "starting_structure": "a calculated one from the Alexandria database"}, "ground_state": {"method": "r²SCAN+rVV10", "program": "our DFT code", "energy_above_hull_meV_per_atom": 172, "magnetic_order": "antiferromagnetic", "kind_of_order_is_decided_in_this_method": false}, "notes_on_the_results": {"notes": ["Within 1.5 eV of the Fermi level the density of states, per eV and atom and averaged over about 0.1 eV, is highest (2.07) at the lower end of that range. Within 1.5 eV of the Fermi level it is lowest (0.36) at −0.60 eV.", "The remaining notes are on the crystal's structure and ground state.", "Another structure of this formula, one from OQMD in space group R3m, lies 38 meV per atom below the crystal.", "The magnetic order is undecided, since the lowest states are too close to rank with confidence. DFT often gives a metal weak moments that the real one lacks, so this one's may not be real."]}, "run_times": {"this_property": ["Our DFT code, r²SCAN+rVV10 single point with density of states (20 atoms, 108 k-points, 600-point k-mesh for the density of states, spin-polarised): 9.4 min on 16 vCPUs (AMD EPYC)."]}}